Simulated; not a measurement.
{"formula": "LaFe2GeP", "space_group": "I4mm", "property": "relaxed structure and formation energy", "method": {"name": "r²SCAN", "program": "dft", "known_error": "On magnetic metals in our tests, it missed measured formation enthalpies by 0.08 eV per atom and volumes by 2% on average. Its competing phases and elements may have used one too. Put on one zero, their energies agreed within 0.13 meV per atom in nine of ten, but about one magnetic run in fifty ended in another state."}, "notes": ["A learned potential took the relaxation's first steps, and DFT finished it. No distortion of lower symmetry was looked for, except any that an order of spins or orbitals brings, so the crystal may be unstable against one.", "The hull is built from a list of measured and predicted phases of these elements, in the same method. Most of those were relaxed by a learned potential and then loosely by DFT, which in a few left the potential's cell as it was.", "In our tests the cohesive energies of 22 transition metals missed by 0.4 eV per atom on average, and a compound carries its elements' errors in proportion.", "The states at the Fermi level are averaged over about 0.1 eV.", "Our list of phases has no other structure of this formula, so none was compared.", "r²SCAN puts the magnetic metals Cr, Fe and Co too low in energy beside many of their compounds, so one that has been made can seem unstable, most of all where that element is among its competing phases. In our tests, the formation energies of CoSb, Co₂P, Zr₂Co, HfCo₂, FeGe, FeSi and Cr₃Si lay about 0.1 to 0.2 eV per atom above measured ones, but those of Pt's alloys with Cr or Fe (CrPt₃, FePt, FePt₃ and Fe₃Pt) lay about as far below.", "r²SCAN can give a metal moments that are too large, or that the real one lacks, and can choose the wrong order."], "caution": "Some of these results are doubtful; see the notes after them.", "values": {"formation_energy_eV_per_atom": -0.659, "energy_above_hull_meV_per_atom": 110, "cohesive_energy_eV_per_atom": 4.76, "band_gap_eV": 0.0, "states_at_fermi_level_per_eV_per_atom": 0.31, "unenhanced_sommerfeld_coefficient_mJ_per_K2_per_mol_of_atoms": 0.73, "density_g_per_cm3": 6.78, "volume_Å3_per_atom": 17.34, "magnetic_order": "antiferromagnetic", "kind_of_order_is_decided_in_this_method": true, "net_moment_μB_per_formula_unit": 0.0, "dimensions_of_bonding": 3, "is_polar": true, "nearest_neighbours_Å": {"Fe–P": 2.3, "Fe–Ge": 2.41, "La–P": 3.19}, "neighbours": {"La": "4 P at 3.19 Å, 4 Ge at 3.21 Å, 8 Fe (4 at 3.24 and 4 at 3.46 Å) and 4 La at 4.03 Å [1 more P at 3.91 Å]", "Fe": "2 P at 2.30 Å, 2 Ge at 2.41 Å, 4 Fe at 2.85 Å and 4 La (2 at 3.24 and 2 at 3.46 Å)", "Ge": "4 Fe at 2.41 Å, 1 P at 2.91 Å and 4 La at 3.21 Å", "P": "4 Fe at 2.30 Å, 1 Ge at 2.91 Å and 4 La at 3.19 Å"}, "lowest_mixture_of_other_formulas": [{"formula": "Fe3Ge", "space_group": "Pm-3m", "share_of_atoms": 0.533, "formation_energy_eV_per_atom": -0.075, "structure_is_from": "the Materials Project"}, {"formula": "LaP", "space_group": "Fm-3m", "share_of_atoms": 0.4, "formation_energy_eV_per_atom": -1.823, "structure_is_from": "the Materials Project"}, {"formula": "Ge", "share_of_atoms": 0.067}], "energy_above_that_mixture_meV_per_atom": 110}, "structure": {"cell": {"a": 4.027, "c": 10.695}, "sites": [["La", "2a", 0, 0, 0], ["Fe", "4b", 0, 0.5, 0.2374], ["Ge", "2a", 0, 0, 0.3619], ["P", "2a", 0, 0, 0.6341]], "relaxed_in": "r²SCAN", "before_relaxation": {"source": "a calculated one, made by putting other elements into a structure from the Materials Project or the Crystallography Open Database and relaxing it with the learned potential PET-OMat", "space_group": "I4mm", "cell": {"a": 3.985, "c": 10.323}, "sites": [["La", "2a", 0, 0, 0], ["Fe", "4b", 0, 0.5, 0.2366], ["Ge", "2a", 0, 0, 0.3564], ["P", "2a", 0, 0, 0.6432]]}}, "notes_on_the_results": {"notes": ["Through its 4 P, La shares edges with 4 La, and corners with 4 La (La–P–La 127°). That count leaves out Fe and Ge.", "The formation energy is relative to double hcp La, ferromagnetic bcc Fe, diamond Ge and black P (measured enthalpies usually start from red P or else from white P, which lies higher).", "In its magnetic order, a distortion strains the crystal by up to 1.4%, which is averaged out in the structure that is given."]}, "run_times": {"relaxation_and_ground_state": ["r²SCAN single point, 10 runs: from 8 s (5 atoms, 128 k-points, spin-polarised) to 33 s (10 atoms, 256 k-points, spin-polarised, light settings) on 4 vCPUs (AMD EPYC), summing to 3.3 min.", "r²SCAN single point, 4 runs (spin-polarised): from 17 s (10 atoms, 560 k-points) to 29 s (20 atoms, 128 k-points, light settings) on 16 vCPUs (AMD EPYC), summing to 85 s.", "r²SCAN relaxation, 2 runs (5 atoms, 512 k-points): 19 s (7 steps) and 33 s (spin-polarised, 8 steps) on 4 vCPUs (AMD EPYC).", "r²SCAN relaxation, 2 runs (10 atoms, 240 k-points, spin-polarised, 6 steps): 26 to 31 s each on 16 vCPUs (AMD EPYC).", "r²SCAN single point with band energies (10 atoms, 560 k-points, bands at 207 k-points, spin-polarised): 37 s on 16 vCPUs (AMD EPYC).", "Together these used 64 vCPU-minutes."]}}